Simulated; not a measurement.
{"formula": "C18H18N2S2", "space_group": "Cc", "property": "relaxed structure and formation energy", "method": {"name": "r²SCAN+rVV10", "program": "dft", "known_error": "On molecular and organic crystals with hydrogen in our tests, none with a Hubbard U, it put 14 formation energies 0.1 eV per atom below their measured enthalpies, and made volumes 5% too small, on average. Its competing phases and elements may have used any of our builds. Put on one zero, their energies agreed within 0.13 meV per atom in nine of ten, but about one magnetic run in fifty ended in another state."}, "notes": ["The hull is built from a list of measured and predicted phases of these elements, in the same method. Most of those were relaxed by a learned potential and then loosely by DFT, which in a few left the potential's cell as it was.", "The formation energy leaves out zero-point energy, which matters with so much hydrogen, and in our tests those of compounds rich in N–H bonds lay 0.06 to 0.19 eV per atom below their measured enthalpies.", "The cohesive energy is relative to free atoms, and not to free molecules.", "An organic compound can lie far above the hull and still keep, since its bonds change only over high barriers.", "The groups are judged by their atoms' distances, and leave out bonds to metals.", "A label such as C1 counts that element's sites, in the structure's order.", "The formation energy is relative to graphite, H₂ molecules, N₂ molecules and orthorhombic S₈.", "Our list of phases has no other structure of this formula, so none was compared.", "In a crystal of molecules, the gap in r²SCAN+rVV10 was typically 35 to 45% narrower than by G₀W₀ in our tests."], "structure": {"cell": {"a": 34.282, "b": 5.356, "c": 8.784, "beta": 102.61}, "sites": [["C", "4a", 0, 0.0199, 0], ["C", "4a", 0.0078, 0.3824, 0.1716], ["C", "4a", 0.0402, 0.0424, 0.9973], ["C", "4a", 0.0482, 0.4044, 0.1696], ["C", "4a", 0.064, 0.232, 0.0814], ["C", "4a", 0.1365, 0.2868, 0.4994], ["C", "4a", 0.1453, 0.0829, 0.4146], ["C", "4a", 0.167, 0.4447, 0.5741], ["C", "4a", 0.1847, 0.036, 0.4061], ["C", "4a", 0.2065, 0.4018, 0.5637], ["C", "4a", 0.2151, 0.194, 0.4807], ["C", "4a", 0.2388, 0.4217, 0.1402], ["C", "4a", 0.3132, 0.3874, 0.3531], ["C", "4a", 0.3696, 0.322, 0.5764], ["C", "4a", 0.4079, 0.42, 0.5369], ["C", "4a", 0.4437, 0.2706, 0.6113], ["C", "4a", 0.4458, 0.068, 0.7093], ["C", "4a", 0.4832, 0.3071, 0.587], ["H", "4a", 0.0532, 0.0875, 0.428], ["H", "4a", 0.0665, 0.4493, 0.7345], ["H", "4a", 0.0953, 0.2417, 0.0779], ["H", "4a", 0.106, 0.3237, 0.5077], ["H", "4a", 0.1216, 0.0394, 0.8551], ["H", "4a", 0.1604, 0.3965, 0.1411], ["H", "4a", 0.1917, 0.1238, 0.8409], ["H", "4a", 0.2269, 0.2687, 0.1977], ["H", "4a", 0.2459, 0.1552, 0.4754], ["H", "4a", 0.2549, 0.3451, 0.0566], ["H", "4a", 0.3253, 0.3979, 0.0499], ["H", "4a", 0.3659, 0.1242, 0.5469], ["H", "4a", 0.3704, 0.3429, 0.7008], ["H", "4a", 0.4044, 0.415, 0.4096], ["H", "4a", 0.4119, 0.3824, 0.0699], ["H", "4a", 0.4228, -0.0188, 0.7581], ["H", "4a", 0.482, 0.3724, 0.9352], ["H", "4a", 0.4935, 0.1715, 0.3154], ["N", "4a", 0.3344, 0.4531, 0.4931], ["N", "4a", 0.4843, 0.0228, 0.2457], ["S", "4a", 0.274, 0.4006, 0.7843], ["S", "4a", 0.3233, 0.1387, 0.2531]], "relaxed_in": "r²SCAN+rVV10", "before_relaxation": {"source": "a measured one from the Crystallography Open Database", "space_group": "Cc", "cell": {"a": 34.554, "b": 5.459, "c": 8.875, "beta": 102.52}, "sites": [["C", "4a", 0, 0.0264, 0], ["C", "4a", 0.0072, 0.3788, 0.1709], ["C", "4a", 0.0401, 0.0488, 0.9989], ["C", "4a", 0.0476, 0.4004, 0.1708], ["C", "4a", 0.0634, 0.2338, 0.0834], ["C", "4a", 0.1385, 0.2819, 0.5002], ["C", "4a", 0.1471, 0.083, 0.4165], ["C", "4a", 0.1685, 0.4379, 0.5735], ["C", "4a", 0.1861, 0.0368, 0.4078], ["C", "4a", 0.2078, 0.3949, 0.5639], ["C", "4a", 0.2165, 0.1927, 0.4811], ["C", "4a", 0.2402, 0.4292, 0.1386], ["C", "4a", 0.3137, 0.392, 0.3501], ["C", "4a", 0.3695, 0.3237, 0.5733], ["C", "4a", 0.4079, 0.4178, 0.5362], ["C", "4a", 0.4435, 0.2692, 0.6098], ["C", "4a", 0.4453, 0.0741, 0.7075], ["C", "4a", 0.4829, 0.3049, 0.5865], ["H", "4a", 0.0521, 0.073, 0.4476], ["H", "4a", 0.064, 0.473, 0.7256], ["H", "4a", 0.0935, 0.242, 0.0836], ["H", "4a", 0.1132, 0.312, 0.4996], ["H", "4a", 0.1248, 0.012, 0.8636], ["H", "4a", 0.1634, 0.416, 0.1426], ["H", "4a", 0.1914, 0.097, 0.8496], ["H", "4a", 0.2305, 0.295, 0.1906], ["H", "4a", 0.2475, 0.147, 0.4786], ["H", "4a", 0.2554, 0.353, 0.0666], ["H", "4a", 0.3266, 0.424, 0.0336], ["H", "4a", 0.3656, 0.159, 0.5396], ["H", "4a", 0.3716, 0.345, 0.6936], ["H", "4a", 0.4045, 0.417, 0.4326], ["H", "4a", 0.4103, 0.414, 0.0656], ["H", "4a", 0.4234, 0.002, 0.7476], ["H", "4a", 0.4838, 0.405, 0.9446], ["H", "4a", 0.4912, 0.14, 0.2996], ["N", "4a", 0.3348, 0.4567, 0.4888], ["N", "4a", 0.4835, 0.0161, 0.2451], ["S", "4a", 0.2754, 0.3955, 0.7808], ["S", "4a", 0.3232, 0.1452, 0.2528]]}}, "values": {"formation_energy_eV_per_atom": -0.029, "energy_above_hull_meV_per_atom": 157, "cohesive_energy_eV_per_atom": 4.94, "band_gap_eV": 3.01, "gap_is_direct": true, "least_direct_gap_eV": 3.01, "density_g_per_cm3": 1.38, "volume_Å3_per_atom": 9.84, "magnetic_order": "none", "covalent_groups_of_non_metals_per_formula_unit": {"C18H18N2S2": 1}, "dimensions_of_bonding": 0, "is_polar": true, "nearest_neighbours_Å": {"H–N": 1.01, "C–H": 1.08, "C–N": 1.33, "C–C": 1.38, "C–S": 1.67}, "neighbours": {"C1, C3, C4, C5, C6, C7, C8, C9 and C11": "1 H at 1.08 to 1.09 Å and 2 C at 1.39 to 1.41 Å (C–C–C 117 to 121°)", "C2": "1 N at 1.37 Å and 2 C at 1.39 and 1.42 Å", "C10, C16 and C18": "3 C at 1.38 to 1.50 Å", "C12": "2 H at 1.09 Å (109° apart), 1 C at 1.50 Å and 1 S at 1.81 Å (C–C–S 107°)", "C13": "1 N at 1.33 Å and 2 S at 1.67 and 1.76 Å", "C14": "2 H at 1.09 Å (108° apart), 1 N at 1.45 Å and 1 C at 1.52 Å (N–C–C 112°)", "C15": "2 H at 1.10 Å (106° apart) and 2 C at 1.49 and 1.52 Å (C–C–C 113°)", "C17": "1 H at 1.08 Å, 1 C at 1.38 Å and 1 N at 1.38 Å (C–C–N 110°)", "H1, H2, H3, H4, H5, H6, H7, H8, H9, H10, H12, H13, H14, H15, H16 and H17": "1 C at 1.08 to 1.10 Å", "H11": "1 N at 1.03 Å, facing 1 S at 2.27 Å (N–H···S 157°)", "H18": "1 N at 1.01 Å", "N1 and N2": "1 H at 1.01 to 1.03 Å and 2 C at 1.33 to 1.45 Å (C–N–C 109 to 124°)", "S1": "2 C at 1.76 and 1.81 Å (104° apart)", "S2": "1 C at 1.67 Å"}, "lowest_mixture_of_other_formulas": [{"formula": "C", "share_of_atoms": 0.388}, {"formula": "CH4", "space_group": "I-43m", "share_of_atoms": 0.312, "formation_energy_eV_per_atom": -0.258, "structure_is_from": "the Materials Project"}, {"formula": "(NH4)2S", "space_group": "Fm-3m", "share_of_atoms": 0.206, "formation_energy_eV_per_atom": -0.377, "structure_is_from": "OQMD"}, {"formula": "(NH4)2S5", "space_group": "P2_1/c", "share_of_atoms": 0.094, "formation_energy_eV_per_atom": -0.3, "structure_is_from": "the Materials Project"}], "energy_above_that_mixture_meV_per_atom": 157}, "measured": ["Measured at 90 K: a = 34.554 Å, b = 5.459 Å, c = 8.875 Å and β = 102.52° (Vembu et al., Acta Crystallographica E, 2008; COD 2217317). The relaxed volume is 3.7% smaller. In the measured cell, the relaxed fractional coordinates put every atom but H within 0.06 Å of its measured place, and every H within 0.27 Å. A measured place of H is often rough, above all where it was found with X-rays, which hardly see H and put it too near the atom that it is bonded to."], "notes_on_the_results": {"notes": ["DFT reaches this structure both by itself and after a learned potential has taken the relaxation's first steps. No distortion of lower symmetry was looked for, except any that an order of spins or orbitals brings, so the crystal may be unstable against one.", "The strongest bonds, judged by their lengths, form separate C₁₈H₁₈N₂S₂ groups, and the shortest contact between those is H–H at 2.19 Å. Between atoms other than H it is N–S at 3.24 Å.", "No moments survive from a start with parallel spins.", "The band gap is direct, at the zone-boundary point k = (0.5, 0.5, 0). The valence bands are as high at a point near k = (0, 0.4, 0), to within 0.01 eV. Here k is in the reciprocal axes of the conventional cell."]}, "run_times": {"relaxation_and_ground_state": ["The learned potential PET-MAD, first guess at the structure, which DFT may not use (80 atoms): 56 s on 4 vCPUs (AMD EPYC).", "r²SCAN+rVV10 single point, 2 runs (80 atoms, 15 k-points, spin-polarised): 28 to 30 s each on 16 vCPUs (AMD EPYC).", "r²SCAN+rVV10 relaxation, 3 runs (80 atoms): from 23 s (60 k-points, 2 steps) to 56 s (15 k-points, 13 steps) on 16 vCPUs (AMD EPYC), summing to 1.7 min.", "r²SCAN+rVV10 single point with band energies, 3 runs (80 atoms, 15 k-points): from 41 s (bands at 33 k-points) to 49 s (bands at 44 k-points) on 16 vCPUs (AMD EPYC), summing to 2.2 min.", "Together these used 82 vCPU-minutes."]}}